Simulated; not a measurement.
{"formula": "C2H2AgN7O4", "space_group": "P2_12_12_1", "property": "one free layer's structure and bands, and the energy to peel it off the crystal", "method": {"name": "r²SCAN+rVV10, with HSE06 for the gap that is marked so", "program": "dft", "known_error": "In our tests its exfoliation energies lay within the wide scatter of measurements for three crystals and 35% under the one measurement for a fourth, the gaps of 11 monolayers were on average a fifth narrower than tunnelling spectra give on a substrate (which itself narrows them), and the ionisation energies of three dichalcogenides were within 0.15 eV of the usual values on a substrate, so that with the narrow gaps their affinities came out 0.4 to 0.6 eV too large, while wide-gap BN's ionisation energy was 1.5 eV too small. Those tests were all without HSE06."}, "notes": ["X lies along the layer's a, and Y along its b.", "The layer's values leave out spin–orbit coupling.", "The shortest contact between the crystal's layers is O–H.", "The layer was relaxed with about 14 Å of vacuum between its images, keeping its symmetry, and wasn't tested for distortions or unstable vibrations. Its cell is converged to about 0.3% by its stress, with any steps made between relaxations in fixed cells.", "The space group and the ground state are the bulk crystal's, as are the sizes of the errors in the later notes, though their warnings about the method hold for the layer too.", "The remaining notes are on the crystal's structure and ground state.", "r²SCAN+rVV10 puts Cu's and Ag's filled d levels too high, so such a compound's gap is typically 0.6 to 1.1 eV too narrow, and can close."], "caution": "Some of these results are doubtful; see the notes after them.", "structure": {"free_layer": {"layer_group_in_its_standard_setting": "p2_111", "cell": {"a": 5.631, "b": 8.439, "gamma": 90.0}, "columns": ["element", "x", "y", "height_Å"], "atoms": [["Ag", 0.0229, 0.8496, -0.924], ["Ag", 0.5229, 0.1504, 0.924], ["C", 0.4763, 0.5448, -2.778], ["C", 0.4985, 0.3962, -2.245], ["C", 0.9985, 0.6038, 2.245], ["C", 0.9763, 0.4552, 2.778], ["O", 0.3292, 0.8506, -2.713], ["O", 0.5966, 0.0344, -2.409], ["O", 0.0135, 0.2684, -2.162], ["O", 0.0385, 0.1192, -0.381], ["O", 0.5385, 0.8808, 0.381], ["O", 0.5135, 0.7316, 2.162], ["O", 0.0966, 0.9656, 2.409], ["O", 0.8292, 0.1494, 2.713], ["N", 0.5348, 0.8948, -2.457], ["N", 0.7122, 0.7896, -2.242], ["N", 0.6321, 0.6366, -2.075], ["N", 0.6635, 0.4105, -1.274], ["N", 0.7468, 0.5564, -1.147], ["N", 0.9425, 0.2258, -1.063], ["N", 0.7521, 0.2937, -0.455], ["N", 0.2521, 0.7063, 0.455], ["N", 0.4425, 0.7742, 1.063], ["N", 0.2468, 0.4436, 1.147], ["N", 0.1635, 0.5895, 1.274], ["N", 0.1321, 0.3634, 2.075], ["N", 0.2122, 0.2104, 2.242], ["N", 0.0348, 0.1052, 2.457], ["H", 0.3666, 0.5917, -3.559], ["H", 0.4147, 0.2846, -2.469], ["H", 0.9147, 0.7154, 2.469], ["H", 0.8666, 0.4083, 3.559]], "relaxed_in": "r²SCAN+rVV10"}, "bulk_crystal": {"cell": {"a": 5.563, "b": 8.473, "c": 14.92}, "sites": [["Ag", "4a", 0.2555, 0.0961, 0.439], ["C", "4a", 0.2423, 0.1413, 0.1599], ["C", "4a", 0.2377, 0.7116, 0.6967], ["O", "4a", 0.0633, 0.4105, 0.6814], ["O", "4a", 0.1677, 0.7768, 0.1754], ["O", "4a", 0.2287, 0.488, 0.8607], ["O", "4a", 0.2325, 0.6365, 0.9806], ["N", "4a", 0.0117, 0.0434, 0.0319], ["N", "4a", 0.0142, 0.3053, 0.0789], ["N", "4a", 0.0439, 0.5356, 0.1561], ["N", "4a", 0.091, 0.1587, 0.0897], ["N", "4a", 0.1204, 0.3821, 0.1449], ["N", "4a", 0.1834, 0.4717, 0.4327], ["N", "4a", 0.2268, 0.6363, 0.1711], ["H", "4a", 0.1423, 0.6688, 0.7544], ["H", "4a", 0.1828, 0.9713, 0.6778]], "relaxed_in": "r²SCAN+rVV10", "starting_structure": "a measured one from the Crystallography Open Database"}}, "values": {"exfoliation_energy_meV_per_Å2": 23.9, "exfoliation_energy_meV_per_atom": 35, "layer_band_gap_eV": 2.93, "layer_gap_is_direct": null, "layer_least_direct_gap_eV": 2.95, "layer_least_direct_gap_at": "Γ", "layer_band_gap_hse06_eV": 4.1, "layer_ionisation_energy_eV": 6.0, "layer_electron_affinity_eV": 3.07, "layer_magnetic_order": "none", "layer_thickness_between_outermost_nuclei_Å": 7.12, "layer_strain_when_freed_percent": {"least": -0.4, "greatest": 1.2}, "layer_spacing_in_the_crystal_Å": 7.46, "shortest_contact_between_layers_Å": 2.26}, "ground_state": {"method": "r²SCAN+rVV10", "program": "dft", "energy_above_hull_meV_per_atom": 803, "magnetic_order": "none"}, "notes_on_the_results": {"notes": ["The layer's gap comes out indirect, with its valence top at Γ and its conduction bottom at Y, but by under 0.1 eV, too little for the method to settle.", "In HSE06, by the DFT code, at the same positions and without spin–orbit coupling, the layer's gap is 4.10 eV, direct or nearly so. The crystal's gap in HSE06 is 4.07 eV."]}, "run_times": {"this_property": ["r²SCAN+rVV10 single point, 10 runs: from 8 s (32 atoms, 12 k-points, cell with vacuum) to 23 s (64 atoms, 24 k-points) on 16 vCPUs, summing to 2.5 min.", "r²SCAN+rVV10 relaxation in a fixed cell, 6 runs: from 17 s (32 atoms, 12 k-points, cell with vacuum, 10 steps) to 37 s (64 atoms, 24 k-points, 13 steps) on 16 vCPUs, summing to 2.7 min.", "r²SCAN+rVV10 single point with band energies, 2 runs (32 atoms, 12 k-points, cell with vacuum): 20 s (bands at 35 k-points) and 24 s (bands at 22 k-points) on 16 vCPUs.", "HSE06 single point with band energies (32 atoms, 6 k-points, bands at 3 k-points, cell with vacuum): 45 s on 32 vCPUs (Intel Xeon).", "HSE06 single point (64 atoms, 18 k-points): 78 s on 32 vCPUs (Intel Xeon).", "Together these used 2.7 vCPU-hours."]}}